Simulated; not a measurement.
{"formula": "ZnPtTeO6", "space_group": "P-31c", "property": "Seebeck coefficient against doping and temperature", "of": {"carriers": "electrons"}, "method": {"name": "Boltzmann equation at a constant relaxation time, on HSE06's bands with spin–orbit coupling, as our own script fitted them to its levels and r²SCAN's", "program": "The DFT code and BoltzTraP2 26.3.1", "known_error": "In our only tests with gaps over 1 eV in r²SCAN, on three oxides and TiCoSb, whose gaps reach 2.2 eV, it fell short of all 14 measured coefficients, typically by a third. Our checks add no k-points between the lines that a note describes, so a value can occasionally be off by several times what they show, above all where many bands cross near an edge, as in a supercell."}, "notes": ["Each mass is that of one parabolic band with as many electrons and the same conductivity or Seebeck coefficient.", "The values without an axis are for grains of all orientations side by side.", "While one sign of carrier conducts, the coefficient depends on how the relaxation time changes with energy, and not on its length. The second set of values has scattering in proportion to the density of states, which in doped crystals missed measurements by more, nearly always falling short, and sometimes had the wrong sign.", "Doping only moves the Fermi level in the static crystal's bands, which is crude at 10²¹ per cm³. Phonon drag and polarons are left out, and whether the crystal can be so doped or so heated isn't calculated.", "The remaining notes are on the crystal's structure and ground state.", "The gap of an oxide of Zn, Cd, In or tetravalent Sn in r²SCAN is often half the real one."], "caution": "Some of these results are doubtful; see the notes after them.", "values": {"net_doping_per_cm3": [1e+18, 1e+19, 1e+20, 1e+21], "seebeck_coefficient_microvolt_per_K": {"300 K": [-374, -186, -55, null], "600 K": [-465, -271, -108, -82], "900 K": [-532, -337, -168, -100]}, "seebeck_coefficient_with_scattering_by_density_of_states_microvolt_per_K": {"300 K": [-327, -144, -29, null], "600 K": [-413, -220, -58, 50], "900 K": [-464, -268, -89, 40]}, "seebeck_coefficient_by_axis_microvolt_per_K": {"a": {"300 K": [-374, -186, -54, null], "600 K": [-465, -271, -108, -83], "900 K": [-532, -337, -168, -101]}, "c": {"300 K": [-373, -186, -56, null], "600 K": [-466, -272, -109, -80], "900 K": [-532, -337, -167, -100]}}, "conductivity_over_relaxation_time_1e18_per_ohm_m_s": {"300 K": [0.069, 0.68, 6.2, null], "600 K": [0.065, 0.65, 5.9, 35], "900 K": [0.059, 0.58, 5.2, 31]}, "conductivity_over_relaxation_time_by_axis_1e18_per_ohm_m_s": {"a": {"300 K": [0.068, 0.68, 6.1, null], "600 K": [0.064, 0.64, 5.8, 35], "900 K": [0.058, 0.57, 5.1, 31]}, "c": {"300 K": [0.071, 0.7, 6.4, null], "600 K": [0.067, 0.66, 6.1, 34], "900 K": [0.06, 0.6, 5.4, 31]}}, "fermi_level_above_the_conduction_band_bottom_eV": {"300 K": [-0.05, 0.03, 0.18, null], "600 K": [-0.15, -0.02, 0.17, 0.48], "900 K": [-0.28, -0.1, 0.13, 0.44]}, "conductivity_mass_in_electron_masses": {"300 K": [0.41, 0.41, 0.46, null], "600 K": [0.43, 0.44, 0.48, 0.81], "900 K": [0.48, 0.48, 0.54, 0.92]}, "seebeck_mass_in_electron_masses": {"300 K": [0.39, 0.39, 0.4, null], "600 K": [0.4, 0.4, 0.43, 1.4], "900 K": [0.45, 0.46, 0.52, 1.2]}, "highest_power_factor_over_relaxation_time_1e10_W_per_m_K2_s": {"300 K": 11, "600 K": 23, "900 K": 31}, "doping_at_that_power_factor_per_cm3": {"300 K": 9e+20, "600 K": 1e+21, "900 K": 1e+21}, "seebeck_coefficient_at_that_power_factor_microvolt_per_K": {"300 K": -55, "600 K": -82, "900 K": -100}, "with_a_coefficient_of_at_least_100_microvolt_per_K": {"highest_power_factor_over_relaxation_time_1e10_W_per_m_K2_s": {"300 K": 2.5, "600 K": 7.0}, "doping_at_that_power_factor_per_cm3": {"300 K": 2e+19, "600 K": 7e+19}, "seebeck_coefficient_at_that_power_factor_microvolt_per_K": {"300 K": -135, "600 K": -130}}, "gap_of_these_bands_eV": 3.28}, "structure": {"cell": {"a": 5.136, "c": 8.893}, "sites": [["Zn", "2b", 0, 0, 0], ["Pt", "2c", "1/3", "2/3", 0.25], ["Te", "2d", "2/3", "1/3", 0.25], ["O", "12i", 0.0091, 0.3541, 0.6317]], "relaxed_in": "r²SCAN", "starting_structure": "a calculated one from the Alexandria database"}, "ground_state": {"method": "r²SCAN", "program": "dft", "energy_above_hull_meV_per_atom": 9, "magnetic_order": "none"}, "notes_on_the_results": {"notes": ["The bands are r²SCAN's, corrected by a fit to HSE06's own levels at 38 k-points. Near the edges the fit misses a point that is left out of it by about 2 meV, on average.", "The bands have a gap of 3.28 eV, against a gap of 2.06 eV in r²SCAN with spin–orbit coupling.", "Within 0.3 eV of their bottom, the conduction bands have minima at Γ (one valley).", "The sums count the calculated bands' states within 1.2 eV of the band edges, with BoltzTraP2's limit on the Fermi function's argument (fd._FD_XMAX) set to 60. For the second set, our script finds the mean squared velocity at each energy in bins of 0.005 meV, on up to eight randomly shifted k-meshes.", "BoltzTraP2 interpolated the bands from 217 k-points that symmetry leaves distinct, and misses further points near the edges by about 2 meV. The crystal's lattice planes lie up to 8.9 Å apart, so each k-point near a band edge was put on a line of 20 across the zone, at right angles to those planes. As a check, the sums were repeated with lines of half as many, and with a Fourier series that is smoother from one line to the next, each time with other random shifts. That changes the given tables of Seebeck coefficients and conductivities by 5% or less, with a coefficient's size taken as at least 86 μV/K and at most 500.", "A null Seebeck coefficient at one doping is where the Fermi level would lie over 0.5 eV beyond the gap, which wasn't calculated.", "The highest power factor is sought among the dopings of 10¹⁷ to 10²¹ per cm³ that give the coefficient the carriers' own sign, and leave the Fermi level within 0.5 eV of the gap. At 300, 600 and 900 K it is still rising at one of those limits. At 300 and 600 K its coefficient is under 100 μV/K in size, so the carriers' own conduction of heat would leave a poor thermoelectric.", "The remaining notes are on the crystal's structure and ground state.", "The crystal lies 9 meV per atom above another structure of this formula, one built by analogy with a form of NiPtTeO₆, in space group P4_2nm."]}, "run_times": {"this_property": ["r²SCAN+SOC single point with band energies, 4 runs (18 atoms, 48 k-points): from 8 s (bands at 3 k-points) to 22 s (bands at 55 k-points) on 16 vCPUs, summing to 59 s.", "Gaussian-process model of a hybrid's correction to the bands, 3 runs: 1 s each on 4 vCPUs (Intel Xeon), summing to 3 s.", "HSE06+SOC single point with band energies, 4 runs (18 atoms, 32 k-points, light settings): from 86 s (bands at 6 k-points) to 1.7 min (bands at 9 k-points) on 32 vCPUs (AMD EPYC), summing to 6.4 min.", "r²SCAN+SOC single point with band energies, 2 runs (18 atoms, 48 k-points, bands at 84 k-points): 27 s to 1.8 min each on 16 vCPUs (Intel Xeon).", "BoltzTraP2, band interpolation and Boltzmann transport, 3 runs (18 atoms, 9 bands): from 12 s (112 irreducible k-points) to 15 s (217 irreducible k-points) on 4 vCPUs (AMD EPYC), summing to 41 s.", "BoltzTraP2, band interpolation and search for valleys (18 atoms, 9 bands, 55 irreducible k-points): 2 s on 4 vCPUs (AMD EPYC).", "Together these used 4.3 vCPU-hours."]}}